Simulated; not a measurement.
{"material": "amorphous AlDyO₃ on 4H-SiC", "family": "amorphous insulators on GaN and silicon carbide", "design": {"channel": "4H-SiC", "host": "Dy", "guest": "Al", "share": 0.5, "nitrogen": 0}, "what": "band alignment of amorphous AlDyO₃ on 4H-SiC(0001)", "method": "The line-up is the mean of 10 stacks in r²SCAN, and the insulator's edges are the median of 6 vibrating cells in dielectric-dependent PBE0. All were quenched with the learned potential PET-MAD. The channel's edges are HSE06's, with spin–orbit coupling. The code is our DFT code, but for the channel's lattice and spin–orbit shift and the permittivity, which are VASP's. The interfaces are abrupt, with no interlayer. A stack has a gap if r²SCAN gives it over 0.3 eV at its one k-point. The others are averaged in, and the barriers are unsound if they are the majority. The optical permittivity is from r²SCAN in VASP.", "check_against_measurements": {"summary": "Barriers for holes were compared with 18 photoemission values from three groups, mostly of simple oxides on GaN. A change of insulator within one group's values was 0.63 eV off, against 1.03 eV for predicting no change, but among the metal oxides alone it was hardly better than predicting no change. Barriers for electrons failed the same check (1.6 eV off, no better than no change), and oxynitrides, the interface's own dipole and the other properties are unchecked.", "properties": {"barrier for holes": {"bar": "missed, with an error in a change of 0.63 eV, where 0.5 was allowed and predicting no change gives 1.03", "least_change_taken_as_resolved": "0.65 eV"}}, "failed": {"barrier for electrons": "an error in a change of 1.63 eV, against a bar of 0.50 and 1.60 for predicting no change"}}, "known_limit": "Against 12 measured cases on GaN and SiC, ten of this method's conduction edges were within about 0.8 eV, as often high as low. MgO's was about 3 eV too low, and that of an oxide of Al and Ti 1.5 eV too high. So a change in the barrier for electrons between insulators was no better than predicting none. Where our DFT code holds a lanthanide's 4f shell in the core, it uses pslibrary's PAW files with an added f projector. That projector was set by agreement with VASP, so a repeat in VASP isn't wholly independent.", "caveats": ["The learned potential treated Dy as Y. DFT has Dy with its 4f shell in the core, so the edges leave out any 4f levels.", "By our own rule, a cell is partly crystallised if its cations' strongest Bragg peak is over half a perfect crystal's. Glassy ones have 0.15 to 0.4 of it, and some lie between.", "The hybrid's gaps of these glasses can miss those of real films by about 2 eV either way. Silica's is 9.9 eV against a measured 8.9 (Afanas'ev and Stesmans, 2000), and MgO's barriers on GaN are 2.3 eV for holes and 0.1 for electrons, against a measured 1.2 and 2.8 (Supardan and colleagues, 2019)."], "against_photoemission": "This very pair wasn't compared. In the check's Al₂O₃ on 4H-SiC, the insulator's conduction edge over the channel's valence edge is 0.82 eV below one group's measured value, and the barrier for holes is 0.71 eV above one group's measured value. In the check's Al₂Hf₂O₇ on 4H-SiC, the insulator's conduction edge over the channel's valence edge is 0.24 eV below one group's measured value, and the barrier for holes is 1.01 eV above one group's measured value. This design may miss by another amount.", "percent_of_stacks_with_a_gap": 100.0, "channel_gap_ev": 3.137, "values": {"electron_barrier_ev": 0.665, "hole_barrier_ev": 2.499, "insulator_gap_ev": 6.302, "density_g_cm3": 5.962, "optical_permittivity": 3.272}, "standard_errors_of_sampling": {"electron_barrier_ev": 0.119, "hole_barrier_ev": 0.103, "insulator_gap_ev": 0.061, "density_g_cm3": 0.063, "optical_permittivity": 0.022}, "partly_crystallised_but_counted_with_the_rest": {"stacks": "0 of 10", "cells_of_the_glass": "0 of 6"}, "definitions": "The barrier for holes is the channel's valence edge less the insulator's, and that for electrons is the insulator's conduction edge less the channel's. By our own rule, the glass's valence edge passes over one filled level for every 20 anions, which in oxides usually puts it 0.2 to 0.7 eV under the highest, and with nitrogen can put it further. Its conduction edge passes over up to as many empty levels that are spread over fewer than ten atoms.", "run_times": ["r²SCAN and HSE06 on the channel's crystal in our DFT code (8 atoms): 8 s on 16 vCPUs (Intel Xeon).", "melt, quench and vibrations of the glass with PET-MAD, 6 runs (110 atoms): 908 to 1,233 s each on 4 vCPUs (Intel Xeon).", "r²SCAN relaxation of the glass in our DFT code, 6 runs (110 atoms): 151 to 735 s each on 16 vCPUs (AMD EPYC, Intel Xeon).", "levels of the glass in our DFT code, once with HSE06 and twice with dielectric-dependent PBE0, 6 runs (110 atoms): 207 to 403 s each on 16 vCPUs (AMD EPYC, Intel Xeon).", "melt and quench of the insulator on the channel with PET-MAD, 10 runs (280 atoms): 691 to 2,024 s each on 16 vCPUs (AMD EPYC, Intel Xeon).", "r²SCAN relaxation of the stack in our DFT code, 10 runs (376 atoms): 154 to 596 s each on 16 vCPUs (AMD EPYC, Intel Xeon)."]}